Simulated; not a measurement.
{"formula": "Lu2Ti2O7", "space_group": "C2/m", "property": "elastic stiffness", "method": {"name": "r²SCAN, from the stresses under strains of about 1% with the atoms relaxed, at 0 K", "program": "dft", "known_error": "In our tests of r²SCAN on semiconductors and insulators without moments, the bulk modulus was typically 6% from the measured one (167 crystals), and the shear modulus 4%, mostly too high (57)."}, "notes": ["The constants are the independent ones, in Voigt's notation, with x along a and y in the plane of a and b.", "The first three moduli are a polycrystal's, as Hill's means of Reuss's and Voigt's bounds, and they give the sound speeds and the Debye temperature. The hydrostatic bulk modulus is a single crystal's, in the limit of zero pressure. The minimum conductivity is Cahill's estimate of what vibrations alone would carry in the same solid fully disordered, at high temperature, and isn't the crystal's.", "An elastically stable crystal can still have unstable vibrations.", "The remaining notes are on the crystal's structure and ground state.", "In a wide-gap oxide of Ti, V, Nb, Ta, Mo or W, the gap in r²SCAN is typically 0 to 15% below the measured edge of absorption, by our tests."], "structure": {"cell": {"a": 6.604, "b": 9.221, "c": 5.217, "beta": 100.91}, "sites": [["Lu", "4g", 0, 0.3115, 0], ["Ti", "4i", 0.2488, 0, 0.3995], ["O", "2c", 0, 0, 0.5], ["O", "4i", 0.4271, 0, 0.7246], ["O", "8j", 0.2315, 0.1658, 0.2053]], "relaxed_in": "r²SCAN", "starting_structure": "a calculated one from the Alexandria database"}, "values": {"bulk_modulus_GPa": 139, "shear_modulus_GPa": 44.5, "young_modulus_GPa": 121, "poisson_ratio": 0.35, "elastically_stable": true, "elastic_constants_GPa": {"C11": 230, "C12": 118, "C13": 113, "C22": 174, "C23": 106, "C33": 195, "C44": 46.7, "C55": 57.8, "C66": 47.0, "C15": -3.8, "C25": 29.4, "C35": -0.2, "C46": 15.8}, "density_g_per_cm3": 5.94, "hydrostatic_bulk_modulus_GPa": 136, "bulk_modulus_bounds_GPa": [136, 141], "shear_modulus_bounds_GPa": [41.3, 47.8], "universal_anisotropy_index": 0.83, "bulk_over_shear_modulus": 3.11, "young_moduli_along_x_y_z_GPa": [130, 80.9, 117], "linear_compressibilities_along_x_y_z_per_TPa": [1.21, 3.8, 2.35], "longitudinal_sound_speed_km_per_s": 5.77, "transverse_sound_speed_km_per_s": 2.74, "mean_sound_speed_km_per_s": 3.08, "debye_temperature_K": 379, "minimum_lattice_thermal_conductivity_W_per_m_K": 1.1}, "measured": ["Measured on Lu2Ti2O7 (Fd-3m): density 7290 kg/m³.", "Measured on Lu2Ti2O7 (Fd-3m): density 7290 kg/m³, or 7.29 g/cm³."], "ground_state": {"method": "r²SCAN", "program": "dft", "energy_above_hull_meV_per_atom": 21, "magnetic_order": "none"}, "notes_on_the_results": {"notes": ["The remaining notes are on the crystal's structure and ground state.", "The crystal lies 21 meV per atom above another structure of this formula, one built by analogy with a form of Tb₂Ti₂O₇, in space group P2_1."]}, "run_times": {"this_property": ["r²SCAN relaxation in a fixed cell for the elastic constants, 9 runs (11 atoms, 144 k-points): from 8 s (4 steps) to 18 s (5 steps) on 16 vCPUs (AMD EPYC), summing to 2.0 min."]}}